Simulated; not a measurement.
{"formula": "AsP", "space_group": "P2/m", "property": "orbital make-up of the electronic states", "method": {"name": "r²SCAN+rVV10, with Löwdin's projections of the states", "program": "our DFT code", "known_error": "In our tests on 61 crystals, our DFT code and VASP agreed within 0.05 eV on a centre and 1 point on a share nine times in ten, but another choice of orbitals often changes a share by 10 to 60% of itself, and typically moves a centre by 0.1 eV, or by 0.3 for an early metal's d and 0.7 for a metal's p."}, "notes": ["Our DFT code projects the states on free atoms' orbitals, made orthogonal by Löwdin's method, and our own script averages over energy, so counts and shares are approximate.", "A shell's centre is the mean energy of the middle 80% of its filled states, over all its element's atoms, and its marks are the means around their 10% and 90% points. Its count includes its share of the bonds, so a formally empty shell has one too.", "Energies are from the Fermi level, and states are counted down to −17 eV. A shell may have gaps between its marks, so its centre is a mean and needn't be a level. Weight in a distant band can pull a mark far out, and the centre too.", "Densities of states are of both spins, and are converged to about 5%, except beside narrow peaks and in dips. Those at the Fermi level are averaged over about 0.1 eV, so beside a steep edge they take in its tail.", "The rest of the states lies in shells that aren't named, such as most elements' outer s, or in no orbital, as between the atoms."], "caution": "The crystal's structure or ground state is in some doubt; see the notes after the results.", "values": {"filled_shells": {"As 4s": {"electrons_per_atom": 1.7, "centre_eV": -10.75, "lower_mark_eV": -14.4, "upper_mark_eV": -3.8}, "As 4p": {"electrons_per_atom": 3.2, "centre_eV": -3.92, "lower_mark_eV": -9.8, "upper_mark_eV": -1.2}, "P 3p": {"electrons_per_atom": 3.3, "centre_eV": -4.11, "lower_mark_eV": -10.4, "upper_mark_eV": -1.2}}, "states_at_the_fermi_level_per_eV_per_atom": 0.035, "mean_states_per_eV_per_atom_in_ranges_from_the_fermi_level": {"−1.5 to 0 eV": 0.36, "−0.3 to 0 eV": 0.11, "0 to 0.3 eV": 0.013, "0 to 1.5 eV": 0.13}, "shares_at_the_fermi_level_percent": {"As 4p": 46, "P 3p": 36, "As 4s": 4, "the rest": 13}, "states_at_the_fermi_level_per_eV_per_atom_of_its_element": {"As 4s": 0.003, "As 4p": 0.032, "P 3p": 0.025}}, "structure": {"cell": {"a": 4.522, "b": 3.48, "c": 5.783, "beta": 105.17}, "sites": [["As", "2m", 0.02, 0, 0.2851], ["P", "2n", 0.3767, 0.5, 0.3072]], "relaxed_in": "r²SCAN+rVV10", "starting_structure": "a calculated one from the Alexandria database"}, "ground_state": {"method": "r²SCAN+rVV10", "program": "our DFT code", "energy_above_hull_meV_per_atom": 37, "magnetic_order": "none"}, "notes_on_the_results": {"notes": ["Within 1.5 eV of the Fermi level the density of states, per eV and atom and averaged over about 0.1 eV, is highest (0.58) at the lower end of that range. Within 1.5 eV of the Fermi level it is lowest (0.012) at +0.10 eV.", "The remaining notes are on the crystal's structure and ground state.", "Another structure of this formula, one from the Materials Project in space group C2/m, lies 12 meV per atom below the crystal.", "The ground state's bands, in r²SCAN+rVV10, touch or overlap only slightly, and that functional can close a real gap."]}, "run_times": {"this_property": ["Our DFT code, r²SCAN+rVV10 single point with density of states (4 atoms, 378 k-points, 3,420-point k-mesh for the density of states): 15 s on 16 vCPUs (AMD EPYC)."]}}